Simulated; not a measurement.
{"formula": "PdSi4P4", "space_group": "P1", "property": "phonon spectrum", "method": {"name": "harmonic phonons by finite displacements in r²SCAN", "program": "The DFT code for the forces and phonopy 4.13 for the dynamical matrices, with our own scripts for the force constants, their interpolation and the sums", "known_error": "In our tests on crystals that r²SCAN makes metals without moments, the entropy at 298 K was typically 2% from the measured one and at worst 13% too low (13 crystals), the highest optical frequency at Γ, without any longitudinal shift, typically 4% and at worst 14% (14), and the zone's boundary wasn't tested. Those tests had phonopy's usual interpolation, and not this one, which hasn't been tested against measurement. It's least sure for the softest sound waves, which it can make too stiff or too soft, and so for the displacements, above all in layers, chains or molecules."}, "notes": ["The force constants are from frozen waves at 8 distinct wavevectors, on a superlattice that is at least 10 Å across.", "The electrons are smeared by 0.15 eV, which weakens any anomaly that comes from the Fermi surface.", "The sums over the modes are given whether or not the crystal survives to each temperature, and leave out anharmonicity, thermal expansion and the electrons' part.", "The k-points can move a metal's low modes far: in our tests a denser mesh raised one by half in one metal, and made a large imaginary one real in another.", "An instability that the Fermi surface causes between the calculated wavevectors could be missed, as could a weak one to a uniform strain.", "The Debye temperature is that of a Debye spectrum with the same mean frequency, and can lie far from the usual one, which rests on the sound waves.", "Wavevectors q are in the reciprocal axes of the conventional cell."], "caution": "Some of these results are doubtful; see the notes after them.", "values": {"has_imaginary_modes": false, "highest_frequency_cm-1": 507, "optical_frequencies_at_gamma_cm-1": [115, 152, 158, 184, 191, 199, 214, 229, 252, 263, 284, 335, 356, 373, 400, 408, 424, 435, 439, 443, 467, 474, 484, 501], "frequencies_at_zone_boundary_cm-1": {"q = (1/2, 1/2, 1/2)": [69, 90, 118, 131, 152, 155, 159, 192, 197, 211, 229, 253, 269, 300, 336, 370, 395, 401, 407, 423, 432, 444, 451, 467, 473, 481, 501], "q = (0, 1/2, 0)": [69, 107, 112, 133, 145, 162, 180, 185, 194, 205, 218, 250, 266, 268, 344, 362, 380, 404, 408, 424, 438, 441, 457, 462, 470, 491, 499], "q = (1/2, 1/2, 0)": [82, 102, 106, 124, 137, 144, 174, 178, 189, 222, 251, 260, 267, 280, 317, 368, 388, 403, 414, 427, 431, 442, 455, 466, 471, 481, 502], "q = (0, 1/2, 1/2)": [86, 122, 130, 137, 156, 166, 168, 177, 184, 208, 234, 252, 256, 268, 332, 361, 381, 407, 413, 437, 441, 443, 456, 461, 474, 478, 501], "q = (0, 0, 1/2)": [88, 102, 105, 115, 137, 149, 175, 187, 199, 207, 223, 245, 274, 284, 308, 365, 380, 405, 412, 429, 439, 445, 448, 468, 478, 481, 507], "q = (1/2, 0, 1/2)": [89, 110, 128, 136, 148, 152, 171, 183, 188, 205, 229, 248, 267, 296, 327, 349, 387, 398, 410, 425, 435, 442, 450, 468, 475, 484, 503], "q = (1/2, 0, 0)": [90, 103, 124, 130, 131, 146, 156, 185, 197, 222, 231, 251, 265, 280, 324, 354, 390, 402, 411, 425, 436, 445, 457, 466, 474, 484, 501]}, "dispersion_cm-1": {"(ζ, 0, 0)": {"ζ = 0": [0, 0, 0, 115, 152, 158, 184, 191, 199, 214, 229, 252, 263, 284, 335, 356, 373, 400, 408, 424, 435, 439, 443, 467, 474, 484, 501], "ζ = 1/4*": [68, 74, 108, 121, 138, 155, 169, 181, 187, 217, 233, 248, 270, 284, 329, 361, 382, 400, 409, 424, 435, 440, 450, 468, 475, 484, 501], "ζ = 1/2": [90, 103, 124, 130, 131, 146, 156, 185, 197, 222, 231, 251, 265, 280, 324, 354, 390, 402, 411, 425, 436, 445, 457, 466, 474, 484, 501]}, "(0, ζ, 0)": {"ζ = 0": [0, 0, 0, 115, 152, 158, 184, 191, 199, 214, 229, 252, 263, 284, 335, 356, 373, 400, 408, 424, 435, 439, 443, 467, 474, 484, 501], "ζ = 1/4*": [51, 66, 105, 120, 143, 157, 180, 187, 197, 202, 230, 255, 265, 274, 339, 361, 377, 402, 410, 423, 437, 440, 448, 465, 472, 486, 501], "ζ = 1/2": [69, 107, 112, 133, 145, 162, 180, 185, 194, 205, 218, 250, 266, 268, 344, 362, 380, 404, 408, 424, 438, 441, 457, 462, 470, 491, 499]}, "(0, 0, ζ)": {"ζ = 0": [0, 0, 0, 115, 152, 158, 184, 191, 199, 214, 229, 252, 263, 284, 335, 356, 373, 400, 408, 424, 435, 439, 443, 467, 474, 484, 501], "ζ = 1/4*": [56, 60, 91, 115, 140, 161, 171, 185, 201, 217, 224, 248, 271, 283, 322, 360, 377, 405, 409, 427, 437, 441, 446, 467, 477, 482, 503], "ζ = 1/2": [88, 102, 105, 115, 137, 149, 175, 187, 199, 207, 223, 245, 274, 284, 308, 365, 380, 405, 412, 429, 439, 445, 448, 468, 478, 481, 507]}}, "density_of_states": {"bin_width_cm-1": 40, "percent_of_modes": [0, 2, 8, 11, 12, 7, 8, 3, 5, 7, 14, 15, 7]}, "mean_frequency_cm-1": 299, "mean_frequency_by_element_cm-1": {"Pd": 142, "Si": 324, "P": 313}, "debye_temperature_of_the_mean_frequency_K": 573, "widest_gap_cm-1": 8, "branch_groups": [{"branches": 19, "range_cm-1": [0, 415], "kinetic_energy_percent": {"P": 43, "Si": 41, "Pd": 16}}, {"branches": 7, "range_cm-1": [423, 491], "kinetic_energy_percent": {"Si": 52, "P": 48}}, {"branches": 1, "range_cm-1": [499, 507], "kinetic_energy_percent": {"Si": 50, "P": 49}}], "zero_point_energy_meV_per_atom": 55.6, "vibrational_free_energy_meV_per_atom": {"50 K": 55, "100 K": 54, "200 K": 44, "298 K": 26, "600 K": -68, "1000 K": -250}, "vibrational_entropy_J_per_K_mol_atoms": {"50 K": 1.2, "100 K": 5.1, "200 K": 14.0, "298 K": 21.5, "600 K": 37.2, "1000 K": 49.6}, "isochoric_heat_capacity_J_per_K_mol_atoms": {"50 K": 3.0, "100 K": 8.8, "200 K": 16.9, "298 K": 20.6, "600 K": 23.7, "1000 K": 24.5}, "isochoric_specific_heat_at_298_K_J_per_g_K": 0.541, "mean_on_site_force_constant_N_per_m": {"Pd": 157, "Si": 202, "P": 209}, "rms_displacement_along_one_axis_at_298_K_Å": {"Pd": 0.078, "Si": 0.079, "P": 0.077}, "rms_displacement_along_one_axis_at_0_K_Å": {"Pd": 0.037, "Si": 0.049, "P": 0.047}, "rms_displacement_by_axis_at_298_K_Å": {"Pd": {"a": 0.082, "b": 0.087, "c": 0.069}, "Si": {"a": 0.08, "b": 0.077, "c": 0.078}, "P": {"a": 0.077, "b": 0.075, "c": 0.076}}}, "structure": {"cell": {"a": 5.108, "b": 5.97, "c": 6.155, "alpha": 88.27, "beta": 71.89, "gamma": 65.99}, "sites": [["Pd", "1a", 0, 0, 0], ["Si", "1a", 0.2781, 0.3645, 0.3948], ["Si", "1a", 0.4258, 0.6277, 0.8343], ["Si", "1a", 0.7023, 0.7688, 0.2094], ["Si", "1a", 0.8935, 0.0024, 0.6531], ["P", "1a", 0.2005, 0.036, 0.3043], ["P", "1a", 0.4102, 0.2887, 0.7112], ["P", "1a", 0.6371, 0.4297, 0.1046], ["P", "1a", 0.8118, 0.6793, 0.5453]], "relaxed_in": "r²SCAN", "starting_structure": "a calculated one from the Alexandria database"}, "ground_state": {"method": "r²SCAN", "program": "dft", "energy_above_hull_meV_per_atom": 47, "magnetic_order": "none"}, "notes_on_the_results": {"notes": ["For the interpolation, each force constant is shared among its pair's periodic images, with weights that fall as the seventh power of their distance, and the shares are then adjusted to meet Born and Huang's conditions of rotational invariance and zero stress. That leaves the modes at the superlattice's own wavevectors as they were calculated.", "The zone's boundary is listed only where a wave doubles the cell. The softest mode there has 62% of its kinetic energy on Pd, 20% on Si and 18% on P. Pd moves furthest.", "It's calculated as a metal, without LO–TO splitting, so if the real crystal has a gap, the top of each band of modes may be too low.", "The dispersion's lines are in the reciprocal axes of the conventional cell, and run from Γ up to the wave that doubles the primitive cell. A point with * is interpolated, which is least sure for the lowest branches, and can make a real mode imaginary, or an imaginary one real.", "The remaining notes are on the crystal's structure and ground state.", "The ground state's bands, in r²SCAN, touch or overlap only slightly, and that functional can close a real gap."]}, "run_times": {"this_property": ["r²SCAN single point, 244 runs: from 11 s (9 atoms, 480 k-points) to 72 s (18 atoms, 240 k-points) on 16 vCPUs, summing to 97 min.", "phonopy, phonon spectrum and thermal properties from given force constants (9 atoms): 1 s on 4 vCPUs (AMD EPYC).", "phonopy, phonon spectrum and thermal properties from given force constants (9 atoms): 2 s on 1 vCPU (Intel Xeon).", "phonopy, phonon density of states from given force constants (9 atoms): 1 s on 1 vCPU (Intel Xeon).", "phonopy, phonon dispersion from given force constants (9 atoms): 1 s on 1 vCPU (Intel Xeon).", "Together these used 26 vCPU-hours."]}}